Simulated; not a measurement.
{"formula": "MnPt2Au6", "space_group": "C2/m", "property": "altermagnetism and spin splitting", "method": {"name": "r²SCAN", "program": "dft", "known_error": "Its classing of a given order agreed with a second analysis for all 137 antiferromagnets in our tests, so it is as sure as the calculated order and structure."}, "notes": ["The values leave out spin–orbit coupling.", "The remaining notes are on the crystal's structure and ground state.", "r²SCAN can give a metal moments that are too large, or that the real one lacks, and can choose the wrong order."], "values": {"is_altermagnet": false, "largest_spin_moment_within_a_sphere_μB": 4.26}, "structure": {"cell": {"a": 12.281, "b": 3.991, "c": 6.427, "beta": 107.44}, "sites": [["Mn", "2a", 0, 0, 0], ["Pt", "4i", 0.4485, 0, 0.6732], ["Au", "4i", 0.1096, 0, 0.6689], ["Au", "4i", 0.2203, 0, 0.3327], ["Au", "4i", 0.3386, 0, 0.9972]], "relaxed_in": "r²SCAN", "starting_structure": "a calculated one from the Alexandria database"}, "ground_state": {"method": "r²SCAN", "program": "dft", "energy_above_hull_meV_per_atom": 61, "magnetic_order": "antiferromagnetic"}, "notes_on_the_results": {"notes": ["In the calculated order, spins are parallel out to 3.99 Å, and opposed in all of the Mn–Mn pairs at 6.43 Å and in all at 6.46 Å. The real crystal's pattern can be another.", "It isn't an altermagnet, since a translation takes one spin's atoms to the other's, which makes the two spins' bands the same at every k-point. None of the orders that were searched is one."]}}